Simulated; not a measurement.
{"formula": "Ba2CaNi3F12", "space_group": "R-3m", "property": "infrared spectrum", "method": {"name": "r²SCAN+U (U = 2.4 eV on Ni), from the harmonic vibrations at Γ and the Born charges, with those charges from Berry phases, and with the electronic permittivity in HSE06", "program": "dft", "known_error": "In our tests of r²SCAN on 200 measured infrared and Raman lines of 41 crystals, half of the frequencies were within 1.6% and nine in ten within 7%, soft ones worst, but no intensity was compared with a measurement; none of those tests was on a magnet."}, "notes": ["In our tests HSE06's electronic permittivity was 5% below the measured one in MnO, and 7 to 25% below PBEsol+U's in four oxides.", "By symmetry, the optical modes are 5A1g + 7Eg, seen in Raman spectra alone; 7A2u + 10Eu, seen in infrared spectra alone; and 3A1u + 2A2g, seen in neither.", "Only a few kinds of bond are examined in naming a mode's motion, so it may also stretch others.", "The magnetic order has less symmetry than the atoms, and the modes are averaged over its domains, so any splitting that it causes is left out.", "The lines are at their harmonic, transverse frequencies, and a negative one is imaginary. Stability away from Γ wasn't calculated. Intensities are areas, averaged over directions and for a mole of the formula as it's written. A relative one has the largest as 100, and is null where symmetry forbids the line. Brackets give the direction of the field that is absorbed. Only the main shares of the kinetic energy are given.", "The remaining notes are on the crystal's structure and ground state.", "In our tests on five chlorides and bromides, the gap in r²SCAN with a U was up to 1.5 eV too narrow. We have tested no fluoride, whose gap may be several eV too narrow.", "r²SCAN+U can choose the wrong magnetic order, or give one to a crystal that really has none."], "caution": "Some of these results are doubtful; see the notes after them.", "values": {"infrared_active_lines": 17, "strongest_line_cm-1": null, "as_calculated_for_the_unstable_structure": {"strongest_line_cm-1": 498, "its_intensity_km_per_mol": 638, "total_intensity_km_per_mol": 4091, "highest_polar_longitudinal_frequency_cm-1": 544, "lines": [{"frequency_cm-1": -55, "symmetry": "A2u (∥ c)", "relative_intensity": 29, "raman_active": false, "kinetic_energy": "Ca 60%, F 37%"}, {"frequency_cm-1": 22, "symmetry": "Eg", "relative_intensity": null, "raman_active": true, "kinetic_energy": "F 98%"}, {"frequency_cm-1": 29, "symmetry": "Eu (⊥ c)", "relative_intensity": 65, "raman_active": false, "kinetic_energy": "F 48%, Ba 40%"}, {"frequency_cm-1": 65, "symmetry": "Eg", "relative_intensity": null, "raman_active": true, "kinetic_energy": "Ba 88%"}, {"frequency_cm-1": 95, "symmetry": "A2g", "relative_intensity": null, "raman_active": false, "kinetic_energy": "F 100%"}, {"frequency_cm-1": 114, "symmetry": "A2u (∥ c)", "relative_intensity": 31, "raman_active": false, "kinetic_energy": "Ba 56%, F 32%"}, {"frequency_cm-1": 114, "symmetry": "Eu (⊥ c)", "relative_intensity": 13, "raman_active": false, "kinetic_energy": "F 36%, Ca 32%, Ni 31%"}, {"frequency_cm-1": 125, "symmetry": "A1g", "relative_intensity": null, "raman_active": true, "kinetic_energy": "Ba 96%"}, {"frequency_cm-1": 148, "symmetry": "A1g", "relative_intensity": null, "raman_active": true, "kinetic_energy": "F 98%"}, {"frequency_cm-1": 152, "symmetry": "A1u", "relative_intensity": null, "raman_active": false, "kinetic_energy": "F 51%, Ni 49%"}, {"frequency_cm-1": 160, "symmetry": "Eu (⊥ c)", "relative_intensity": 7, "raman_active": false, "kinetic_energy": "F 40%, Ca 25%, Ni 18%"}, {"frequency_cm-1": 172, "symmetry": "Eu (⊥ c)", "relative_intensity": 0, "raman_active": false, "kinetic_energy": "F 46%, Ni 44%"}, {"frequency_cm-1": 174, "symmetry": "Eg", "relative_intensity": null, "raman_active": true, "kinetic_energy": "F 96%"}, {"frequency_cm-1": 195, "symmetry": "A2u (∥ c)", "relative_intensity": 18, "raman_active": false, "kinetic_energy": "F 74%, Ca 23%"}, {"frequency_cm-1": 199, "symmetry": "Eu (⊥ c)", "relative_intensity": 36, "raman_active": false, "kinetic_energy": "F 67%, Ni 28%"}, {"frequency_cm-1": 213, "symmetry": "Eg", "relative_intensity": null, "raman_active": true, "kinetic_energy": "F 95%"}, {"frequency_cm-1": 213, "symmetry": "Eu (⊥ c)", "relative_intensity": 36, "raman_active": false, "kinetic_energy": "F 71%, Ca 15%"}, {"frequency_cm-1": 236, "symmetry": "A1u", "relative_intensity": null, "raman_active": false, "kinetic_energy": "F 64%, Ni 36%"}, {"frequency_cm-1": 242, "symmetry": "A2u (∥ c)", "relative_intensity": 1, "raman_active": false, "kinetic_energy": "Ni 50%, F 42%"}, {"frequency_cm-1": 258, "symmetry": "Eg", "relative_intensity": null, "raman_active": true, "kinetic_energy": "F 99%"}, {"frequency_cm-1": 261, "symmetry": "A2u (∥ c)", "relative_intensity": 3, "raman_active": false, "kinetic_energy": "F 67%, Ni 32%"}, {"frequency_cm-1": 276, "symmetry": "Eu (⊥ c)", "relative_intensity": 61, "raman_active": false, "kinetic_energy": "F 66%, Ni 27%"}, {"frequency_cm-1": 287, "symmetry": "A1g", "relative_intensity": null, "raman_active": true, "kinetic_energy": "F 100%"}, {"frequency_cm-1": 316, "symmetry": "A1g", "relative_intensity": null, "raman_active": true, "kinetic_energy": "F 99%"}, {"frequency_cm-1": 348, "symmetry": "A2u (∥ c)", "relative_intensity": 56, "raman_active": false, "kinetic_energy": "Ni 69%, F 28%", "motion": "stretches Ni–F"}, {"frequency_cm-1": 354, "symmetry": "Eg", "relative_intensity": null, "raman_active": true, "kinetic_energy": "F 100%", "motion": "stretches Ni–F"}, {"frequency_cm-1": 375, "symmetry": "Eu (⊥ c)", "relative_intensity": 5, "raman_active": false, "kinetic_energy": "Ni 50%, F 50%", "motion": "stretches Ni–F"}, {"frequency_cm-1": 391, "symmetry": "Eu (⊥ c)", "relative_intensity": 95, "raman_active": false, "kinetic_energy": "F 62%, Ni 36%", "motion": "stretches Ni–F"}, {"frequency_cm-1": 414, "symmetry": "A2u (∥ c)", "relative_intensity": 85, "raman_active": false, "kinetic_energy": "F 88%", "motion": "stretches Ni–F"}, {"frequency_cm-1": 417, "symmetry": "A2g", "relative_intensity": null, "raman_active": false, "kinetic_energy": "F 100%", "motion": "stretches Ni–F"}, {"frequency_cm-1": 420, "symmetry": "A1g", "relative_intensity": null, "raman_active": true, "kinetic_energy": "F 99%", "motion": "stretches Ni–F"}, {"frequency_cm-1": 498, "symmetry": "Eu (⊥ c)", "relative_intensity": 100, "raman_active": false, "kinetic_energy": "F 83%, Ni 17%", "motion": "stretches Ni–F"}, {"frequency_cm-1": 531, "symmetry": "A1u", "relative_intensity": null, "raman_active": false, "kinetic_energy": "F 85%, Ni 15%", "motion": "stretches Ni–F"}, {"frequency_cm-1": 541, "symmetry": "Eg", "relative_intensity": null, "raman_active": true, "kinetic_energy": "F 100%", "motion": "stretches Ni–F"}]}}, "structure": {"cell": {"a": 7.212, "c": 16.777}, "sites": [["Ba", "6c", 0, 0, 0.3883], ["Ca", "3a", 0, 0, 0], ["Ni", "9d", 0.5, 0, 0.5], ["F", "18h", 0.1375, 0.8625, 0.1411], ["F", "18h", 0.1486, 0.8514, 0.7141]], "relaxed_in": "r²SCAN+U (U = 2.4 eV on Ni)", "starting_structure": "a calculated one from the Alexandria database"}, "ground_state": {"method": "r²SCAN+U", "program": "dft", "energy_above_hull_meV_per_atom": 92, "magnetic_order": "ferrimagnetic", "kind_of_order_is_decided_in_this_method": false}, "notes_on_the_results": {"notes": ["The second strongest line, at 391 cm⁻¹, is 95% as strong as the strongest, so a small error could make them change places. No line or strength counts as a value, since the structure is unstable.", "The Born charges, as means over directions and each element's atoms, are 2.66 for Ba, 2.46 for Ca, 2.07 for Ni and −1.17 for F. A line's dipole needn't follow from the mean Born charges, since their principal values run from −1.68 to −0.81 for F.", "An imaginary frequency means that in r²SCAN+U the crystal would distort along that vibration. Moving the atoms along the vibration at 55i cm⁻¹ would lower the space group to R3m.", "The remaining notes are on the crystal's structure and ground state.", "The magnetic order is undecided, since the lowest states are too close to rank with confidence."]}, "run_times": {"this_property": ["r²SCAN+U finite-difference Γ-point phonons with their ground state (18 atoms, 50 k-points, spin-polarised): 6.8 min on 16 vCPUs (Intel Xeon).", "r²SCAN+U single point with Berry-phase polarisation, 32 runs (18 atoms, 4×4×4 k-mesh, spin-polarised): 11 to 57 s each on 16 vCPUs, summing to 16 min.", "HSE06 single point (18 atoms, 16 k-points, spin-polarised): 13 s on 16 vCPUs (AMD EPYC).", "HSE06 DFPT permittivity and Born charges with their ground state (18 atoms, 16 k-points, further k-points of its own for the field's response, spin-polarised): 6.1 min on 32 vCPUs (Intel Xeon).", "Together these used 9.5 vCPU-hours."]}}